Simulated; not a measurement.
{"formula": "Rb2TaOCl5", "space_group": "I4mm", "property": "band gap", "method": {"name": "HSE06, without phonons or spin–orbit coupling, but for the values that name the coupling", "program": "dft", "known_error": "In our tests on 25 oxides of early transition metals to which it gave 2 to 4 eV, HSE06 missed the measured gap, mostly an edge of absorption, by 0.4 eV on average, and was usually too wide."}, "notes": ["The change that spin–orbit coupling makes to the gap is from HSE06 made self-consistent with it.", "Coordinates of k are in the reciprocal axes of the conventional cell."], "structure": {"cell": {"a": 6.842, "c": 10.134}, "sites": [["Rb", "4b", 0, 0.5, 0], ["Ta", "2a", 0, 0, 0.2287], ["O", "2a", 0, 0, 0.0568], ["Cl", "2a", 0, 0, 0.4873], ["Cl", "8c", 0.247, 0.247, 0.252]], "relaxed_in": "r²SCAN+rVV10", "starting_structure": "a calculated one from the Alexandria database"}, "values": {"band_gap_eV": 3.91, "gap_type": "indirect, but nearly direct", "valence_top_at": "Γ", "conduction_bottom_at": "zone-boundary point k = (0, 0, 1)", "least_direct_gap_eV": 3.93, "least_direct_gap_at": "Γ", "band_gap_with_spin_orbit_eV": 3.88, "least_direct_gap_with_spin_orbit_eV": 3.89}, "ground_state": {"method": "r²SCAN+rVV10", "program": "dft", "energy_above_hull_meV_per_atom": 23, "band_gap_eV": 2.96, "band_gap_with_spin_orbit_eV": 2.93, "magnetic_order": "none"}, "run_times": {"this_property": ["HSE06 single point with band energies (9 atoms, 75 k-points, bands at 4 k-points): 32 s on 16 vCPUs (Intel Xeon).", "HSE06 single point (9 atoms, 16 k-points): 8 s on 16 vCPUs (Intel Xeon).", "HSE06+SOC single point (9 atoms, 16 k-points): 46 s on 16 vCPUs (Intel Xeon).", "Together these used 23 vCPU-minutes."]}}